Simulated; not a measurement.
{"formula": "SrNi3Au2", "space_group": "P6/mmm", "property": "optical response and colour of a metal", "method": {"name": "r²SCAN", "program": "dft", "known_error": "In our tests on 21 metals, its reflectance near 633 nm missed the measured one by 4 percentage points in the median, but by 19 to 28 in copper, TiN and AuAl₂, and in an earlier test by 38 in VN."}, "notes": ["The spectrum is that of independent particles, without local fields or spin–orbit coupling. The free electrons' damping isn't calculated, but taken as 0.1 eV. The transitions between bands are smeared by 0.1 eV, and their lifetimes, which would smooth peaks and dips, are left out.", "A reflectance is a flat surface's at normal incidence, and the colour is that of its mirror reflection in daylight. They and ε are means over polarisations. The film is free-standing and has that mean ε, and the sunlight is AM1.5G. The sphere is far smaller than the wavelength, and a value for a range is a mean over photon energy.", "r²SCAN puts the filled d bands of Au too high, so any transitions from them begin too low, in a true metal by some tenths of an eV. These are the figures of the magnetic order that is given, and can change much with that order. The plasma energy and colour can be far off if the moments are false.", "The lowest plasmon is taken as the first energy at which ε₁ rises through zero with an ε₂ under 2, or under 5 if that zero is sharp. The strongest peak of energy loss can lie far higher. Over 8 eV ε₁ often grazes zero, so the plasmon can be many eV wide, and another zero could have counted. Its energy hasn't been tested against measurement.", "The remaining notes are on the crystal's structure and ground state.", "r²SCAN can give a metal moments that are too large, or that the real one lacks, and can choose the wrong order."], "values": {"unscreened_plasma_energy_of_free_electrons_eV": 4.09, "least_unscreened_plasma_energy_over_polarisations_eV": 3.49, "polarisation_of_plasmon_and_onset": "along c", "lowest_plasmon_eV": 9.89, "interband_onset_eV": null, "reflectance_percent": {"450 nm": 53, "550 nm": 56, "633 nm": 57, "650 nm": 58}, "permittivity_at_633_nm": {"ε1": -4.8, "ε2": 18}, "interband_ε2": {"0.5 eV": 65, "0.75 eV": 27, "1 eV": 27, "1.25 eV": 26, "1.5 eV": 26, "2 eV": 17, "3 eV": 10, "5 eV": 3.9}, "plasmonic_quality_−ε1/ε2_at_633_nm": 0.26, "colour_CIELAB": {"L*": 80, "a*": -1, "b*": 3, "C*": 3}, "sunlight_absorbed_by_an_opaque_piece_percent": 41, "daylight_through_a_10_nm_film_percent": 27, "width_of_hyperbolic_range_eV": 0.0, "absorption_of_a_small_sphere_in_water_um2_per_um3": {"400 to 700 nm": 19, "700 to 1350 nm": 5.1}, "mean_interband_ε2_from_800_to_2500_nm": 31}, "structure": {"cell": {"a": 5.309, "c": 4.193}, "sites": [["Sr", "1a", 0, 0, 0], ["Ni", "3g", 0.5, 0, 0.5], ["Au", "2c", "1/3", "2/3", 0]], "relaxed_in": "r²SCAN", "starting_structure": "a guess, made by putting other elements into a known structure and scaling its cell"}, "ground_state": {"method": "r²SCAN", "program": "dft", "energy_above_hull_meV_per_atom": 209, "magnetic_order": "ferromagnetic"}, "notes_on_the_results": {"notes": ["The free electrons' plasma energy is 4.09 eV (3.5 across c and 5.1 along c). The plasmon is given for light polarised along c, where the crystal conducts best. That polarisation's ε₁ first rises through zero at 6.25 eV, but with an ε₂ of 2.5 that is too damped to count as a plasmon. With such a loss a zero counts only if its width is under a fifth of its energy, and this one's width is 5.34 eV. The lowest zero that is sharp, or has little loss, is the plasmon at 9.89 eV.", "Up to 8 eV, the mean ε₂ of the transitions between bands has a local peak of 4.2 at 6.6 eV. For light polarised along c, the ε₂ of the transitions between bands is already over 1 at 0.3 eV, the lowest energy that is looked at, so no onset is given. A clear window, in which it stays under 1 just above the plasmon, is looked for only where the plasmon lies under 5 eV.", "At 633 nm, by axis, ε is 0.19 + 17i across c and −15 + 20i along c. Depending on the polarisation, it reflects 51% across c and 70% along c, a contrast of 19 points.", "The absorption of a small sphere of it in water has no strong, clear peak between 0.5 and 5 eV, but rises to 101 μm² per μm³ by 5 eV. The sphere's plasmon needs ε₁ near −3.5 and a small ε₂.", "From 0.94 eV to 1.79 eV, ε₁ is negative for one polarisation and positive for another, and that is the widest of several such stretches. But to count as hyperbolic it has to be larger in size than ε₂ in both, and no such range is 0.05 eV wide. Within that stretch it comes nearest at 1.32 eV, where ε is 7.8 + 22i across c and −16 + 39i along c."]}, "run_times": {"this_property": ["r²SCAN single point with independent-particle optics (6 atoms, 1,200 k-points, 104 bands, k·p interpolation between the k-points, spin-polarised): 3.3 min on 4 vCPUs (AMD EPYC)."]}}